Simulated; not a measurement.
{"formula": "MnPd14Ga", "space_group": "P4/mmm", "property": "Bader charges", "method": {"name": "r²SCAN, with Bader's analysis of the density", "program": "our DFT code", "known_error": "In our tests on over 100 crystals, our DFT code's and VASP's mean charges of an element differed by 0.01 e in the median, and by about 0.3 e at most, in perchlorates, where our DFT code's match a calculation with all the electrons."}, "notes": ["Sites are numbered by element in the order of the structure's list, and are given only where an element's atoms differ by 0.05 e or more.", "A Bader charge is not an oxidation state: in a salt it's usually smaller, and in an alloy it also counts how the atoms share the space.", "Our own script averages the atoms' charges, and gives any maximum of the density on a bond between two like atoms of a non-metal or metalloid to those atoms.", "Electrons between the atoms, as in an electride, count as an atom's unless the density has a maximum there.", "The remaining notes are on the crystal's structure and ground state.", "r²SCAN can give a metal moments that are too large, or that the real one lacks, and can choose the wrong order."], "values": {"mean_charges_e": {"Mn": 0.98, "Pd": -0.12, "Ga": 0.73}, "charges_of_unlike_sites_e": {"Pd1": -0.02, "Pd2": -0.02, "Pd3": -0.04, "Pd4": -0.21, "Pd5": -0.15}, "mean_basin_volumes_Å3": {"Mn": 10.6, "Pd": 15.4, "Ga": 11.7}}, "structure": {"cell": {"a": 5.533, "c": 7.752}, "sites": [["Mn", "1a", 0, 0, 0], ["Pd", "1b", 0, 0, 0.5], ["Pd", "1d", 0.5, 0.5, 0.5], ["Pd", "2e", 0, 0.5, 0.5], ["Pd", "2f", 0, 0.5, 0], ["Pd", "8r", 0.251, 0.251, 0.2443], ["Ga", "1c", 0.5, 0.5, 0]], "relaxed_in": "r²SCAN", "starting_structure": "a calculated one from the Alexandria database"}, "ground_state": {"method": "r²SCAN", "program": "our DFT code", "energy_above_hull_meV_per_atom": 12, "magnetic_order": "antiferromagnetic"}, "run_times": {"this_property": ["Our DFT code, r²SCAN single point with Bader charges (32 atoms, 324 k-points, spin-polarised): 2.1 min on 16 vCPUs (AMD EPYC)."]}}